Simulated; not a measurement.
{"formula": "NdNi2Sb2", "space_group": "I4/mmm", "property": "plasma frequency and Fermi velocity", "method": {"name": "r²SCAN", "program": "Our DFT code and BoltzTraP2 26.3.1", "known_error": "In our tests on 28 metals, its plasma frequencies missed the measured ones by 13% in the median and were mostly too high, most of all in the magnets Fe and FeSn, at 1.7 and 2.6 times the measured."}, "notes": ["BoltzTraP2 interpolated the bands from 444 irreducible k-points. The sums over the Fermi surface are at 300 K, without spin–orbit coupling. The plasma frequency is Drude's, unscreened. All electrons are taken to have one mean free path λ, which isn't calculated. Correlations that make electrons heavier are left out.", "The remaining notes are on the crystal's structure and ground state.", "A real form can lie above another if it is made at high pressure or temperature. DFT can also misrank two forms, as r²SCAN puts rutile above anatase, and hcp Co above bcc.", "Nd is calculated as trivalent, with its 4f electrons held in the core, so their moment and levels are left out. Its PAW file is pslibrary's, regenerated with an added f projector that was set by agreement with VASP.", "The ground state's values with spin–orbit coupling are our DFT code's without it, plus the changes that VASP finds in r²SCAN, since our DFT code can't add it with our PAW files that hold 4f electrons in the core."], "caution": "The crystal's structure or ground state is in some doubt; see the notes after the results.", "structure": {"cell": {"a": 4.341, "c": 10.64}, "sites": [["Nd", "2a", 0, 0, 0], ["Ni", "4d", 0, 0.5, 0.25], ["Sb", "4e", 0, 0, 0.3637]], "relaxed_in": "r²SCAN", "starting_structure": "a calculated one from the Materials Project"}, "values": {"plasma_frequency_eV": 4.33, "rms_fermi_velocity_1e5_m_per_s": 6.44, "resistivity_times_mean_free_path_1e-16_ohm_m2": 17.3, "lowest_plasma_frequency_eV": 4.16, "highest_plasma_frequency_eV": 4.65, "resistivity_times_mean_free_path_along_best_axis_1e-16_ohm_m2": 15.1, "resistivity_times_mean_free_path_along_worst_axis_1e-16_ohm_m2": 18.7}, "ground_state": {"method": "r²SCAN", "program": "our DFT code", "energy_above_hull_meV_per_atom": 43, "magnetic_order_without_4f_moments": "none"}, "notes_on_the_results": {"notes": ["The plasma frequency is 4.16 eV in the ab plane and 4.65 along c, with a root mean square of 4.33. On their own k-mesh, these sums have 0.35 states per eV and atom at the Fermi level.", "The resistivity times λ is 18.7 × 10⁻¹⁶ Ω m² in the ab plane and 15.1 along c, with a harmonic mean of 17.3.", "The remaining notes are on the crystal's structure and ground state.", "The crystal lies 43 meV per atom above another structure of this formula, one from the Materials Project in space group P4/nmm."]}, "run_times": {"this_property": ["Our DFT code, r²SCAN single point with band energies, 4 runs (5 atoms, 512 k-points): from 12 s (bands at 89 k-points) to 21 s (bands at 320 k-points) on 4 vCPUs (AMD EPYC), summing to 71 s.", "Our DFT code, r²SCAN single point with band energies (5 atoms, 512 k-points, bands at 444 k-points): 8 s on 16 vCPUs (AMD EPYC).", "BoltzTraP2, band interpolation and Boltzmann transport, 3 runs (5 atoms, 4 bands): from 6 s (89 irreducible k-points) to 7 s (180 irreducible k-points) on 4 vCPUs (AMD EPYC), summing to 19 s.", "Together these used 8.1 vCPU-minutes."]}}